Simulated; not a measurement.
{"formula": "RhIrPt2", "space_group": "I-4m2", "property": "Bader charges", "method": {"name": "r²SCAN, with Bader's analysis of the density", "program": "our DFT code", "known_error": "In our tests on over 100 crystals, our DFT code's and VASP's mean charges of an element differed by 0.01 e in the median, and by about 0.3 e at most, in perchlorates, where our DFT code's match a calculation with all the electrons."}, "notes": ["A Bader charge is not an oxidation state: in a salt it's usually smaller, and in an alloy it also counts how the atoms share the space.", "Our own script averages the atoms' charges, and gives any maximum of the density on a bond between two like atoms of a non-metal or metalloid to those atoms.", "Electrons between the atoms, as in an electride, count as an atom's unless the density has a maximum there.", "The values leave out spin–orbit coupling."], "structure": {"cell": {"a": 3.876, "c": 7.771}, "sites": [["Rh", "2a", 0, 0, 0], ["Ir", "2c", 0, 0.5, 0.25], ["Pt", "2b", 0, 0, 0.5], ["Pt", "2d", 0, 0.5, 0.75]], "relaxed_in": "r²SCAN", "starting_structure": "a calculated one from the Alexandria database"}, "values": {"mean_charges_e": {"Rh": 0.23, "Ir": 0.07, "Pt": -0.15}, "mean_basin_volumes_Å3": {"Rh": 13.1, "Ir": 15.0, "Pt": 15.1}}, "ground_state": {"method": "r²SCAN", "program": "our DFT code", "energy_above_hull_meV_per_atom": 42, "magnetic_order": "none"}, "run_times": {"this_property": ["Our DFT code, r²SCAN single point with Bader charges (4 atoms, 3,456 k-points): 25 s on 4 vCPUs (Intel Xeon)."]}}